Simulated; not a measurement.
{"formula": "CsK2", "space_group": "P6_3/mmc", "property": "surface energy and work function", "of": {"face": "(0 0 0 1)", "terminations": ["Cs, with K at 0.94 Å beneath it as cut", "3 K, with Cs at 2.84 Å beneath it as cut"]}, "method": {"name": "r²SCAN on a slab", "program": "dft", "known_error": "In our r²SCAN tests, work functions were 0.2 eV too low on average and up to 0.7 (37 faces of 16 crystals), and five elements' mean surface energies within 21% of measurement; compounds' are untested."}, "notes": ["The surface stress is rough: in our test on one face of a metal, it went from 0.8 to 1.9 N/m with the mesh and the thickness.", "The cut breaks 4.1 K–K (4.64 Å) and 1.4 Cs–Cs (5.68 Å) bonds per nm², for the two new faces together.", "The slab's two sides differ, so its energy and stress are their means, and any pair of numbers is in the order of the terminations.", "The slab is bare and stoichiometric. A learned potential (PET-OMat) chose its cut and starting positions, from which r²SCAN relaxed it, with its middle held. A reconstruction may have been missed, and no other thickness was tried."], "caution": "Some of these results are doubtful; see the notes after them.", "values": {"mean_surface_energy_J_per_m2": 0.1, "work_function_eV": [2.02, 2.28], "mean_tensile_surface_stress_averaged_over_directions_N_per_m": 0.0, "outer_atoms_move_out_from_slab_middle_A": [{"Cs": -0.24}, {"K": -0.1}]}, "structure": {"cell": {"a": 9.207, "c": 15.131}, "sites": [["Cs", "4f", "1/3", "2/3", 0.0623], ["K", "2a", 0, 0, 0], ["K", "6h", 0.8312, 0.6624, 0.25]], "relaxed_in": "r²SCAN", "starting_structure": "a measured one from the Crystallography Open Database", "slab": {"atoms": 12, "thickness_A": 15.1, "surface_cell": {"a": 9.21, "b": 9.21, "gamma": 120.0}}}, "ground_state": {"method": "r²SCAN", "program": "dft", "energy_above_hull_meV_per_atom": 1, "magnetic_order": "none"}, "notes_on_the_results": {"notes": ["The surface energy is so low that long-range dispersion forces, which r²SCAN lacks, may add much to it.", "The atoms of so soft a crystal can stay where the learned potential left them, with forces under the limit, so the outer atoms' moves are unsure.", "Another cut of this face gives 0.11 J/m².", "Another cut of this face gives 0.12 J/m², as the mean of its two sides.", "The remaining notes are on the crystal's structure and ground state.", "Its volume ends 6% larger than in the measured structure from which it began, which is beyond the usual error."]}, "run_times": {"this_property": ["The learned potential PET-OMat, first guess at the structure, which DFT may not use (12 atoms): 8 s on 4 vCPUs (AMD EPYC).", "The learned potential PET-OMat, screening and relaxations of candidate slabs, 3 runs (at most 112 atoms): from 25 s (1 face) to 2.8 min (12 faces) on 16 vCPUs (AMD EPYC), summing to 3.9 min.", "r²SCAN relaxation in a fixed cell, 8 runs (cell with vacuum, 4 steps): from 24 s (12 atoms, 16 k-points) to 4.8 min (48 atoms, 6 k-points) on 16 vCPUs (Intel Xeon), summing to 15 min.", "r²SCAN single point, 11 runs: from 11 s (12 atoms, 180 k-points) to 3.8 min (48 atoms, 12 k-points, cell with vacuum) on 16 vCPUs, summing to 18 min.", "r²SCAN single point, 2 runs (12 atoms, 36 k-points, cell with vacuum): 72 s to 1.7 min each on 4 vCPUs (Intel Xeon).", "Together these used 10 vCPU-hours.", "These runs were for 8 cuts of its faces together."]}}